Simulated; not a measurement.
{"formula": "SrMn(SO4)2", "space_group": "R-3", "property": "surface energy and band edges", "of": {"face": "(1 0 -1 4)", "termination": "O, with O at 0.33 Å and O at 0.56 Å beneath it as cut"}, "method": {"name": "r²SCAN+U (U = 1.7 eV on Mn) on a slab, with HSE06 for the band edges that are marked so", "program": "dft", "known_error": "Magnets with a gap are untested, and on ten faces of other crystals ionisation energies were on average 0.8 eV too low in r²SCAN and 0.4 eV off in HSE06, and up to 1.7 and 1.1 too low. No slab in those tests had a U."}, "notes": ["The slab was started in the crystal's magnetic order, and no other was tried at the face.", "The band edges are the crystal's own, and leave out the face's states in the gap.", "The moments are sizes, for each element's outermost atoms, however deep those lie. Each is within a sphere whose radius is about 0.4 of its atom's shortest bond, so a change in that bond at the face changes the value by that alone.", "The cut breaks 9.1 Sr–O (2.82 to 2.83 Å) and 4.5 Mn–O (2.19 Å) bonds per nm², for the two new faces together.", "With a U, the d or f electrons at a face may have several states, and no other was sought.", "The slab is bare and stoichiometric. A learned potential (PET-OMat) chose its cut and starting positions, from which r²SCAN+U relaxed it, with its middle held. A reconstruction may have been missed.", "The remaining notes are on the crystal's structure and ground state.", "In our tests on oxides of divalent Mn or Ni, the gap in r²SCAN with a U was mostly too narrow, by up to 1.8 eV.", "r²SCAN+U can choose the wrong magnetic order, or give one to a crystal that really has none."], "caution": "The crystal's structure or ground state is in some doubt; see the notes after the results.", "structure": {"cell": {"a": 4.851, "c": 21.482}, "sites": [["Sr", "3a", 0, 0, 0], ["Mn", "3b", 0, 0, 0.5], ["S", "6c", 0, 0, 0.2498], ["O", "6c", 0, 0, 0.3188], ["O", "18f", 0.0045, 0.2923, 0.7716]], "relaxed_in": "r²SCAN+U (U = 1.7 eV on Mn)", "starting_structure": "a calculated one from the Alexandria database", "slab": {"atoms": 72, "thickness_A": 19.9, "surface_cell": {"a": 4.85, "b": 9.09, "gamma": 90.0}}}, "values": {"surface_energy_J_per_m2": 0.32, "ionisation_energy_eV": 6.92, "electron_affinity_eV": 1.75, "ionisation_energy_hse06_eV": 7.66, "electron_affinity_hse06_eV": 1.38, "gap_at_face_eV": 4.98, "empty_surface_states_below_conduction_bottom_eV": 0.19, "tensile_surface_stress_averaged_over_directions_N_per_m": 1.0, "outer_atoms_move_out_from_slab_middle_A": {"O": -0.07}, "moment_within_spheres_of_topmost_atoms_μB": {"Mn": 4.21}, "their_moment_within_spheres_in_the_crystal_μB": {"Mn": 4.33}}, "ground_state": {"method": "r²SCAN+U", "program": "dft", "energy_above_hull_meV_per_atom": 23, "magnetic_order": "ferromagnetic", "kind_of_order_is_decided_in_this_method": false}, "notes_on_the_results": {"notes": ["The remaining notes are on the crystal's structure and ground state.", "The magnetic order is undecided, since the lowest states are too close to rank with confidence.", "The gap depends on the order: in r²SCAN+U and on the same k-points, another state, with opposed spins and no net moment, has a gap that is 0.19 eV wider."]}, "run_times": {"this_property": ["The learned potential PET-OMat, first guess at the structure, which DFT may not use (12 atoms): 7 s on 4 vCPUs (AMD EPYC).", "The learned potential PET-OMat, screening and relaxations of candidate slabs, 3 runs (at most 96 atoms): from 2.7 min (1 face) to 9.8 min (14 faces) on 16 vCPUs (AMD EPYC), summing to 15 min.", "r²SCAN+U relaxation in a fixed cell, 6 runs (spin-polarised, cell with vacuum): from 64 s (48 atoms, 8 k-points, 6 steps) to 3.7 min (144 atoms, 4 k-points, 9 steps) on 16 vCPUs (AMD EPYC), summing to 12 min.", "r²SCAN+U single point, 10 runs (spin-polarised): from 12 s (24 atoms, 54 k-points) to 3.8 min (144 atoms, 6 k-points, cell with vacuum) on 16 vCPUs (AMD EPYC), summing to 12 min.", "r²SCAN+U single point (12 atoms, 120 k-points, spin-polarised): 26 s on 4 vCPUs (AMD EPYC).", "r²SCAN+U single point with band energies, 3 runs (spin-polarised, cell with vacuum): from 2.3 min (72 atoms, 15 k-points, bands at 22 k-points) to 6.7 min (144 atoms, 6 k-points, bands at 17 k-points) on 16 vCPUs (AMD EPYC), summing to 14 min.", "r²SCAN+U single point with band energies, 2 runs (12 atoms, bands at 1 k-point, spin-polarised): 7 s (49 k-points) and 8 s (32 k-points) on 4 vCPUs (AMD EPYC).", "HSE06 single point (12 atoms, 32 k-points, spin-polarised): 16 s on 16 vCPUs (AMD EPYC).", "HSE06 single point, 2 runs (spin-polarised, cell with vacuum): 2.5 min (48 atoms, 6 k-points) and 3.1 min (72 atoms, 4 k-points) on 16 vCPUs (AMD EPYC).", "Together these used 16 vCPU-hours.", "These runs were for 3 cuts of its faces together."]}}